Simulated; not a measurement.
{"formula": "La3Au2Ga3", "space_group": "Cmcm", "property": "plasma frequency and Fermi velocity", "method": {"name": "r²SCAN", "program": "The DFT code and BoltzTraP2 26.3.1", "known_error": "In our tests on 28 metals, its plasma frequencies missed the measured ones by 13% in the median and were mostly too high, most of all in the magnets Fe and FeSn, at 1.7 and 2.6 times the measured."}, "notes": ["BoltzTraP2 interpolated the bands from 1725 irreducible k-points. The sums over the Fermi surface are at 300 K, without spin–orbit coupling. The plasma frequency is Drude's, unscreened. All electrons are taken to have one mean free path λ, which isn't calculated. Correlations that make electrons heavier are left out."], "values": {"plasma_frequency_eV": 2.56, "rms_fermi_velocity_1e5_m_per_s": 2.89, "resistivity_times_mean_free_path_1e-16_ohm_m2": 23.5, "lowest_plasma_frequency_eV": 1.99, "highest_plasma_frequency_eV": 3.23, "resistivity_times_mean_free_path_along_best_axis_1e-16_ohm_m2": 16.3, "resistivity_times_mean_free_path_along_worst_axis_1e-16_ohm_m2": 32.4}, "structure": {"cell": {"a": 4.579, "b": 11.069, "c": 15.672}, "sites": [["La", "4c", 0, 0.1093, 0.25], ["La", "8f", 0, 0.3797, 0.1027], ["Au", "8f", 0, 0.3254, 0.6088], ["Ga", "4c", 0, 0.8212, 0.25], ["Ga", "8f", 0, 0.0971, 0.0418]], "relaxed_in": "r²SCAN", "starting_structure": "a calculated one from the Alexandria database"}, "ground_state": {"method": "r²SCAN", "program": "dft", "energy_above_hull_meV_per_atom": 57, "magnetic_order": "none"}, "notes_on_the_results": {"notes": ["The plasma frequency is 3.23 eV along a, 2.29 along b and 1.99 along c, with a root mean square of 2.56. On their own k-mesh, these sums have 0.74 states per eV and atom at the Fermi level.", "The resistivity times λ is 16.3 × 10⁻¹⁶ Ω m² along a, 28.4 along b and 32.4 along c, with a harmonic mean of 23.5."]}, "run_times": {"this_property": ["r²SCAN single point with band energies, 10 runs (16 atoms, 120 k-points): from 16 s (bands at 50 k-points) to 2.4 min (bands at 863 k-points) on 16 vCPUs, summing to 14 min.", "BoltzTraP2, band interpolation and Boltzmann transport, 5 runs (16 atoms): from 4 s (11 bands, 50 irreducible k-points) to 12 s (12 bands, 1,725 irreducible k-points) on 4 vCPUs (AMD EPYC), summing to 28 s.", "Together these used 3.9 vCPU-hours."]}}